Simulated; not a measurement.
{"formula": "Ba2Cr2Ti4O13", "space_group": "C2/m", "property": "altermagnetism and spin splitting", "method": {"name": "r²SCAN+U (U = 1 eV on Cr and 1.4 eV on Ti)", "program": "dft", "known_error": "Its classing of a given order agreed with a second analysis for all 137 antiferromagnets in our tests, so it is as sure as the calculated order and structure."}, "notes": ["These values belong to the calculated collinear order, which may well not be the real one, and another order would have others.", "The remaining notes are on the crystal's structure and ground state.", "In our tests on oxides, the gap in r²SCAN with a U missed measured ones by 0.5 eV on average, and was about as often too wide as too narrow.", "r²SCAN+U can choose the wrong magnetic order, or give one to a crystal that really has none."], "structure": {"cell": {"a": 14.934, "b": 3.912, "c": 9.143, "beta": 98.17}, "sites": [["Ba", "4i", 0.4472, 0, 0.228], ["Cr", "4i", 0.2437, 0, 0.7592], ["Ti", "4i", 0.1245, 0, 0.0876], ["Ti", "4i", 0.1665, 0, 0.4364], ["O", "2a", 0, 0, 0], ["O", "4i", 0.0686, 0, 0.3009], ["O", "4i", 0.1297, 0, 0.6176], ["O", "4i", 0.1697, 0, 0.9169], ["O", "4i", 0.2385, 0, 0.2441], ["O", "4i", 0.3009, 0, 0.5715], ["O", "4i", 0.3666, 0, 0.8841]], "relaxed_in": "r²SCAN+U (U = 1 eV on Cr and 1.4 eV on Ti)", "starting_structure": "a calculated one from the Materials Project"}, "values": {"is_altermagnet": false, "largest_spin_moment_within_a_sphere_μB": 2.35}, "ground_state": {"method": "r²SCAN+U", "program": "dft", "energy_above_hull_meV_per_atom": 1, "magnetic_order": "antiferromagnetic"}, "notes_on_the_results": {"notes": ["In the calculated order, spins are opposed in all of the Cr–Cr pairs at 3.91 Å and in half at 4.80 Å. The real crystal's pattern can be another.", "It isn't an altermagnet, since a translation takes one spin's atoms to the other's, which makes the two spins' bands the same at every k-point. None of the orders that were searched is one."]}}